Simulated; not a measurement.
{"formula": "KNaTl2O2", "space_group": "Cm", "property": "electric field gradients and quadrupole couplings", "method": {"name": "r²SCAN", "program": "dft", "known_error": "In our tests on 74 crystals, 83 quadrupole couplings of various elements lay typically 10% from the measured ones, and within 25% four times in five, though small ones can be far off."}, "notes": ["The gradients are for atoms at rest. Vzz is the tensor's principal value of largest size. A coupling is the size of eQVzz/h, for the isotope's tabulated quadrupole moment Q (Stone, IAEA, INDC(NDS)-0833, 2021). A site's number counts its element's sites in the structure's order.", "Spin–orbit coupling is left out, which can move the gradients at and beside Tl. In our tests it moved some heavy elements' by next to nothing, and Bi's in Bi₂Se₃ by over half.", "We haven't compared a gradient at Tl1 and Tl2 with measurement, so the known error doesn't cover it.", "The remaining notes are on the crystal's structure and ground state.", "The gap in r²SCAN is typically 20 to 30% too narrow, by our tests."], "caution": "Some of these results are doubtful; see the notes after them.", "values": {"sites": {"K": {"Vzz_1e21_V_per_m2": -1.37, "asymmetry": 0.22, "isotope": "39K", "quadrupole_coupling_size_MHz": 2.0, "highest_NQR_line_MHz": 1.01}, "Na": {"Vzz_1e21_V_per_m2": 1.35, "asymmetry": 0.07, "Vzz_axis": "at 65° to its shortest bond (to O)", "isotope": "23Na", "quadrupole_coupling_size_MHz": 3.4, "highest_NQR_line_MHz": 1.7}, "Tl1": {"Vzz_1e21_V_per_m2": -31.1, "asymmetry": 0.05}, "Tl2": {"Vzz_1e21_V_per_m2": -29.7, "asymmetry": 0.15}, "O1": {"Vzz_1e21_V_per_m2": -1.73, "asymmetry": 0.88, "isotope": "17O", "quadrupole_coupling_size_MHz": 1.07, "highest_NQR_line_MHz": 0.289}, "O2": {"Vzz_1e21_V_per_m2": -0.93, "asymmetry": 0.12, "isotope": "17O", "quadrupole_coupling_size_MHz": 0.578, "highest_NQR_line_MHz": 0.173}}}, "structure": {"cell": {"a": 12.785, "b": 3.559, "c": 6.045, "beta": 105.98}, "sites": [["K", "2a", 0, 0, 0], ["Na", "2a", 0.2846, 0, 0.716], ["Tl", "2a", 0.4852, 0, 0.4943], ["Tl", "2a", 0.7558, 0, 0.1867], ["O", "2a", 0.3717, 0, 0.1157], ["O", "2a", 0.8657, 0, 0.5704]], "relaxed_in": "r²SCAN", "starting_structure": "a calculated one from the Open Quantum Materials Database"}, "ground_state": {"method": "r²SCAN", "program": "dft", "energy_above_hull_meV_per_atom": 17, "magnetic_order": "none"}, "notes_on_the_results": {"notes": ["Where the asymmetry is near 1, Vzz's sign and axis say little."]}, "run_times": {"this_property": ["r²SCAN single point with electric field gradients (6 atoms, 288 k-points): 23 s on 4 vCPUs (Intel Xeon)."]}}